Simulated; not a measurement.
{"formula": "BaEuMgAs2", "space_group": "Cmc2_1", "property": "electric field gradients and quadrupole couplings", "method": {"name": "r²SCAN+rVV10", "program": "dft", "known_error": "In our tests on 74 crystals, none a known magnet or with a U, 83 quadrupole couplings lay typically 10% from the measured ones, but small ones can be far off, and in four salts with nearly degenerate d orbitals Fe's Mössbauer splittings were mostly 1.6 to 3 times too large."}, "notes": ["The gradients are for atoms at rest. Vzz is the tensor's principal value of largest size. A coupling is the size of eQVzz/h, for the isotope's tabulated quadrupole moment Q (Stone, IAEA, INDC(NDS)-0833, 2021). A site's number counts its element's sites in the structure's order.", "Spin–orbit coupling is left out, which can move the gradients at and beside Eu. In our tests it moved some heavy elements' by next to nothing, and Bi's in Bi₂Se₃ by over half.", "We haven't compared a gradient at Eu with measurement, so the known error doesn't cover it.", "The gradients are those of the magnetic state, whose order, uneven filling of the orbitals or slight distortion can give a site a gradient or an asymmetry that the structure's symmetry forbids. Where it makes a site's atoms differ, the largest is given. An NQR line leaves out the hyperfine field of that order, which would split it.", "The remaining notes are on the crystal's structure and ground state.", "r²SCAN can make the volume of a compound of divalent Eu 5% too small."], "caution": "Some of these results are doubtful; see the notes after them.", "values": {"sites": {"Ba": {"Vzz_1e21_V_per_m2": 8.13, "asymmetry": 0.68, "isotope": "137Ba", "quadrupole_coupling_size_MHz": 46.4, "highest_NQR_line_MHz": 24.9}, "Eu": {"Vzz_1e21_V_per_m2": 9.23, "asymmetry": 0.15, "isotope": "151Eu", "quadrupole_coupling_size_MHz": 202, "highest_NQR_line_MHz": 60.2}, "Mg": {"Vzz_1e21_V_per_m2": -0.88, "asymmetry": 0.93, "isotope": "25Mg", "quadrupole_coupling_size_MHz": 4.22, "highest_NQR_line_MHz": 1.13}, "As1": {"Vzz_1e21_V_per_m2": -6.05, "asymmetry": 0.39, "Vzz_axis": "at 79° to its shortest bond (to Mg)", "isotope": "75As", "quadrupole_coupling_size_MHz": 45.5, "highest_NQR_line_MHz": 23.3}, "As2": {"Vzz_1e21_V_per_m2": 6.43, "asymmetry": 0.64, "Vzz_axis": "at 40° to its shortest bond (to Mg)", "isotope": "75As", "quadrupole_coupling_size_MHz": 48.3, "highest_NQR_line_MHz": 25.8}}}, "structure": {"cell": {"a": 4.501, "b": 17.629, "c": 7.308}, "sites": [["Ba", "4a", 0, 0.2005, 0], ["Eu", "4a", 0, 0.0288, 0.3019], ["Mg", "4a", 0, 0.407, 0.1425], ["As", "4a", 0, 0.1634, 0.5527], ["As", "4a", 0, 0.4446, 0.5096]], "relaxed_in": "r²SCAN+rVV10", "starting_structure": "a calculated one, made by putting other elements into a structure from the Materials Project or the Crystallography Open Database and relaxing it with the learned potential PET-OMat"}, "ground_state": {"method": "r²SCAN+rVV10", "program": "dft", "energy_above_hull_meV_per_atom": 0, "magnetic_order": "ferromagnetic", "kind_of_order_is_decided_in_this_method": false}, "notes_on_the_results": {"notes": ["By Löwdin's projections, As1's p orbital along the axis of Vzz holds 1.45 electrons, and the two across it 1.44 each on average; As2's p orbital along the axis of Vzz holds 1.40 electrons, and the two across it 1.40 each on average. These counts move charge from anions to cations, so they compare only between sites with like neighbours, and to about 0.03 electron. In our tests an imbalance of under 0.2 electron followed the gradient poorly.", "At Ba, Eu and Mg, a coarser mesh of k-points may change the gradient by up to a quarter, or by 0.04 × 10²¹ V/m² where it is small.", "Where the asymmetry is near 1, Vzz's sign and axis say little.", "The remaining notes are on the crystal's structure and ground state.", "The magnetic order is undecided, since the lowest states are too close to rank with confidence.", "r²SCAN puts europium's filled 4f states too high, which often closes a gap, and then makes its magnetic order unreliable. In that functional the crystal's electrons nearly fill whole bands, so the real one may well be a semiconductor.", "r²SCAN+rVV10 can choose the wrong magnetic order in a metal."]}, "run_times": {"this_property": ["r²SCAN+rVV10 single point with electric field gradients, 2 runs (10 atoms, spin-polarised): 3.2 min (756 k-points) and 4.1 min (1,512 k-points) on 16 vCPUs.", "r²SCAN+rVV10 single point (10 atoms, 400 k-points, spin-polarised): 2.5 min on 16 vCPUs (Intel Xeon).", "Together these used 2.6 vCPU-hours."]}}